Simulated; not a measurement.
{"formula": "CsNiF3", "space_group": "P6_3/mmc", "property": "lattice thermal conductivity", "of": {"temperature_K": 600}, "method": {"name": "the phonons' Boltzmann equation with three-phonon, four-phonon and isotope scattering but none by spins, and wave-like tunnelling between branches, on forces from r²SCAN+U", "program": "The DFT code, phono3py 4.13 and FourPhonon 1.3, with our own scripts for the force constants", "known_error": "In our tests near 300 K, some in PBEsol, crystals that were too anharmonic for this method or had imaginary modes came out at 0.3 to 4 times the measured value."}, "notes": ["The crystal is taken as perfectly ordered, and any mixing of its elements on one kind of site, as in a solid solution, would usually lower the conductivity, and greatly if their masses differ widely.", "The forces are those of the ferromagnetic state that was calculated, at 0 K. Heat that the spins carry is left out, and so is their scattering of phonons. That scattering would lower the lattice's part, above all where the spins are disordered. In our test at 300 K, MnF₂, MnO and MnTe, and NiO and Fe₂O₃ with a U, came out at 0.7 to 1.4 times their measured conductivities, but Cr₂O₃ at 3.4 times.", "Wavevectors q are in the reciprocal axes of the conventional cell.", "The remaining notes are on the crystal's structure and ground state.", "In our tests on five chlorides and bromides, the gap in r²SCAN with a U was up to 1.5 eV too narrow. We have tested no fluoride, whose gap may be several eV too narrow.", "r²SCAN+U can choose the wrong magnetic order, or give one to a crystal that really has none."], "caution": "Some of these results are doubtful; see the notes after them.", "values": {"conductivity_W_per_m_K": null}, "structure": {"cell": {"a": 6.24, "c": 5.216}, "sites": [["Cs", "2c", "1/3", "2/3", 0.25], ["Ni", "2a", 0, 0, 0], ["F", "6h", 0.8578, 0.7156, 0.25]], "relaxed_in": "r²SCAN+U (U = 2.4 eV on Ni)", "starting_structure": "a calculated one from the Materials Project"}, "ground_state": {"method": "r²SCAN+U", "program": "dft", "energy_above_hull_meV_per_atom": 8, "magnetic_order": "ferromagnetic", "kind_of_order_is_decided_in_this_method": false}, "notes_on_the_results": {"notes": ["The conductivity isn't settled, since in displacements as large as thermal motion's at 600 K the cubic forces are 37.3% of the harmonic ones, and we trust force constants of the lattice at rest only up to 30%. The fitted force constants give no imaginary phonon.", "Its phonons' widths are on average 10.5% of their frequencies, where we trust this perturbation theory only up to 8%. Without four-phonon scattering, whose calculated rates are unsure once they are so high, the mean width would be 5.2%. The solution itself came to 1.82 W/(m K), as a mean over directions. That and the figures below may be far off, and count as no values. In our tests, crystals that were too anharmonic mostly came out at 0.4 to 0.9 times their measured conductivities, but CuI at 4 times. The force constants were fitted to the forces in 68 randomly displaced supercells, with Born charges found by perturbation theory with PBEsol+U, on the crystal as relaxed in that, with a U of 6.2 eV on Ni.", "By direction, the solution came to 0.54 W/(m K) in the plane of a and b, and 4.38 along c.", "The heat capacity is 2.28 MJ/(m³ K). In displacements as large as classical thermal motion's, the cubic forces are 37% of the harmonic ones. The strongest bonds set that figure, which says little of a loosely held atom. Over all the modes, most of which carry little heat, the phonons' widths are on average 10.5% of their frequencies, and would be 5.2% without four-phonon scattering. Four-phonon collisions make 40% of the scattering of those that carry the heat.", "Half of the heat is carried by phonons below 143 cm⁻¹, and nine tenths below 269, in a spectrum that reaches 460. Half is carried by free paths of over 5.3 nm, in modes that hold 3.1% of the heat capacity. Half is carried by phonons that are faster than 4.2 km/s, and half by those that live longer than 1.3 ps. These medians follow whichever modes still carry the heat, so more scattering can raise them. Those figures are of the mean over directions. In the worst one, half of the heat is carried by modes that hold 0.42% of the heat capacity, and the carriers' velocities have a median component that way of 1.3 km/s, and their lifetimes a median of 2.1 ps. In the best, those are 2.6%, 4.6 km/s and 1.2 ps.", "By frequency, in steps of 50 cm⁻¹ from zero, the shares of the heat are 19, 9, 29, 8, 19, 8, 1 and 4%, with 2% above 400. By branch, counted from the lowest at each wavevector, the first 6 carry 3, 6, 6, 5, 3 and 2%, and the other 24 together 76%.", "These are the 8 modes with the largest shares of the heat on this mesh of 891 wavevectors, each with its number of equivalent wavevectors, its frequency, speed and lifetime, and their joint share: branch 9 at q = (1/3, 1/9, 3/11), ×24, 110 cm⁻¹, 5.7 km/s, 1.5 ps, 2.1%; branch 12 at q = (1/3, 2/9, 4/11), ×24, 142 cm⁻¹, 5.5 km/s, 1.6 ps, 2.1%; branch 3 at q = (1/9, 0, 0), ×6, 21 cm⁻¹, 3.1 km/s, 10 ps, 1.8%; branch 12 at q = (1/3, 1/9, 4/11), ×24, 143 cm⁻¹, 5.5 km/s, 1.3 ps, 1.7%; branch 9 at q = (2/9, 1/9, 3/11), ×24, 112 cm⁻¹, 5.5 km/s, 1.3 ps, 1.7%; branch 13 at q = (1/3, 2/9, 5/11), ×24, 173 cm⁻¹, 5.1 km/s, 1.4 ps, 1.5%; branch 12 at q = (2/9, 1/9, 4/11), ×24, 144 cm⁻¹, 5.4 km/s, 1.2 ps, 1.5%; branch 14 at q = (2/9, 1/9, 5/11), ×24, 203 cm⁻¹, 4.7 km/s, 1.6 ps, 1.4%. The modes nearest Γ also stand for the longer waves that the mesh misses, so their shares, and those of the lowest frequencies, depend on the mesh. The four-phonon rates are sampled at random, so the lifetime and share of a mode that is scattered mostly that way can be far off.", "It would be 77% higher without four-phonon scattering, 2% higher with one isotope of each element, and the same by relaxation times. Tunnelling between modes gives 11% of it, or 0.20 W/(m K), which is left out of the shares of the heat above. Our own correction for the longest sound waves, which phono3py's mesh samples poorly, gives 2% of the conductivity. In grains of 100 nm, whose walls scatter every phonon, it is 1.73 W/(m K), or 95% as much. That includes 0.20 W/(m K) of tunnelling, which was calculated again with the walls' scattering added to the modes' widths. Of the heat in those grains, tunnelling aside, half is carried below 143 cm⁻¹ and nine tenths below 270, and the lowest three branches carry 13%. With tunnelling, the conductivity within such a grain is 0.50 W/(m K) along a, 0.50 along b and 4.18 along c. Tunnelling isn't calculated again for the mean values without four-phonon scattering and with one isotope of each element, but is held at 0.20 W/(m K).", "By the fitted force constants, the lowest optical mode at Γ is 35 cm⁻¹, moving the atoms mostly along c, with 47% of its kinetic energy on Cs, 27% on Ni and 26% on F; and the lowest mode of the waves that double the cell, at M, is 24 cm⁻¹, moving the atoms mostly along c, with 47% of its kinetic energy on Ni and 45% on F. Under 40 cm⁻¹ the fit can be off by tens of cm⁻¹, and can hide a weak instability. A mode can be low because its atoms are heavy, so these shares needn't show which atom is held most loosely.", "At 600 K its phonons are strongly damped. Heat then also shifts their frequencies, which is left out, and can change the value by a third or more.", "A separate calculation of its harmonic spectrum, by frozen waves, found no imaginary mode at its own wavevectors.", "The remaining notes are on the crystal's structure and ground state.", "The crystal lies 8 meV per atom above another structure of this formula, one from the Materials Project in space group R-3m.", "The magnetic order is undecided, since the lowest states are too close to rank with confidence."]}, "run_times": {"this_property": ["Drawing of randomly displaced supercells: 1 s on 4 vCPUs (Intel Xeon).", "r²SCAN+U single point, 40 runs (spin-polarised): from 9 s (50 atoms, 4 k-points) to 25 s (50 atoms, 9 k-points) on 16 vCPUs (AMD EPYC), summing to 9.8 min.", "r²SCAN+U single point, 32 runs (spin-polarised): from 19 s (30 atoms, 4 k-points) to 36 s (40 atoms, 4 k-points) on 4 vCPUs, summing to 14 min.", "PBEsol+U single point, 2 runs (10 atoms, spin-polarised): 7 s (80 k-points) and 15 s (252 k-points) on 4 vCPUs (Intel Xeon).", "PBEsol+U relaxation (10 atoms, 80 k-points, spin-polarised, 6 steps): 17 s on 4 vCPUs (Intel Xeon).", "PBEsol+U single point with band energies, 2 runs (10 atoms, 252 k-points, spin-polarised): 20 s (bands at 60 k-points) and 21 s (bands at 18 k-points) on 4 vCPUs.", "PBEsol+U DFPT permittivity and Born charges with their ground state (10 atoms, 80 k-points, further k-points of its own for the field's response, spin-polarised): 11 s on 16 vCPUs (AMD EPYC).", "phono3py and FourPhonon, phonon Boltzmann transport with three-phonon scattering and randomly sampled four-phonon processes, after a fit of force constants to given forces (10 atoms, 891 three-phonon q-points): 2.8 min on 16 vCPUs (AMD EPYC).", "Together these used 4.5 vCPU-hours."]}}